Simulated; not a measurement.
{"material": "MgRh on ZnO(0001)", "family": "contacts to zinc oxide and gallium oxide", "design": {"semiconductor": "ZnO", "face": "(0001)", "contact": "MgRh"}, "name": "MgRh on ZnO(0001)", "semiconductor": "ZnO", "semiconductor_face": "(0001)", "contact": "MgRh", "contact_structure": "relaxed from COD 1539836", "contact_space_group": "Pm-3m", "spin": "none, so any magnetic order is left out", "terminating_element": null, "segregated_element": null, "method": "Periodic cells of alternating semiconductor and contact, each with two interfaces and its own orientation of the contact, which takes the strain. The learned potential PET-MAD chose each cell's endings and arrangement. Our DFT code then relaxed all but the semiconductor's middle in r²SCAN (PAW, 480 eV). A barrier joins r²SCAN's Fermi level to the bulk's HSE06 band edges through the electrostatic potential in that middle, with spin–orbit coupling in the valence edge. It is the named face's, and the interface energy is the mean of that face's and the opposite one's. The interface energy is against the bulk semiconductor and the strained contact, whose strain energy is the learned potential's, at the chemical potentials given, which are in the middle of any range that is left free, and against the pure element for any added atoms. That with no reservoir has each cell at the potentials that favour it least, of those that the two crystals allow. A relaxation has settled once its forces are under 0.12 eV/Å and the next step promises under 0.03 eV, or once they are under 0.35 eV/Å and two steps have gained under 0.03 eV.", "check_against_measurements": {"summary": "This method failed its comparison with measurements on such contacts. Against published electron barriers of 28 contacts on ZnO and β-Ga₂O₃, it was 0.57 eV off (root mean square), and 0.28 eV too low on average. The difference between two contacts was 0.75 eV off, which is worse than the 0.25 eV of predicting none, as it makes barriers vary with the metal far more than measured ones do. Compounds and interface energies are unchecked. That comparison came before the search was made to favour stoichiometric faces, and a rerun of most of its cases was still worse than predicting none. The calculated gaps of ZnO and β-Ga₂O₃ are only 2.50 and 4.19 eV, against a measured 3.35 (as quoted in Allen's thesis, University of Canterbury, 2008) and 4.88 (as quoted by Mock et al., Physical Review B 96, 245205, 2017), so hole barriers are probably too low. So these values are this method's, and aren't known to be a real contact's.", "properties": {}}, "notes": ["on this polar face the barrier is rough, as the potential's slope in the semiconductor's middle is followed in a straight line to the face", "every interface is clean and at 0 K; the search lets the outer 3 to 4 Å of each crystal mix, which for a reactive metal can take up most or all of the contact, as that may be only 11 Å thick", "the search is short and can miss the lowest arrangement, and the barriers have no image lowering or band bending", "the k-mesh is shifted to leave out the zone's centre, so states at a band's very edge aren't sampled; a negative barrier means that the Fermi level lies in the band, and its size is rough", "VASP supplied the band edges' small steps from the k-mesh to the true extrema, and the spin–orbit shift", "in choosing the cells, any more or less O than a stoichiometric face has was priced at whichever end of the semiconductor's range of chemical potentials favours it least", "the search could add or remove outer atoms, so the element that meets the contact needn't be the one that usually ends this face"], "caution": "Some of these results are doubtful; see the notes after them.", "electron_barrier_eV": 0.15, "hole_barrier_eV": 2.35, "hse06_band_gap_eV": 2.5, "interface_energy_J_per_m2": -0.18, "interface_energy_with_no_reservoir_J_per_m2": 0.59, "values_are": "means over the cells", "cells_without_a_result": 0, "barrier_standard_error_eV": 0.27, "barrier_standard_error_is": "from the 0.27 eV by which such a contact's cells usually scatter", "chemical_potentials_against_the_elements_eV": {"Zn": -1.64, "O": -1.64, "Mg": -0.47, "Rh": -0.47}, "cells": [{"contact_face": "(111)", "contact_strains_percent": [-1.9, -1.9], "area_angstrom2": 63.6, "formula": "Mg34O63Rh28Zn61", "electron_barrier_eV": 0.15, "hole_barrier_eV": 2.35, "interface_energy_J_per_m2": -0.18, "rough_electron_barrier_at_the_opposite_face_eV": -0.3, "k_mesh": [4, 4, 1], "largest_force_eV_per_angstrom": 0.08, "relaxation_settled": true, "thickest_mixed_layer_angstrom": 2.6, "contact_atoms": 62, "contact_atoms_over_3.6_angstrom_from_the_semiconductors": 39, "structure_from_the_learned_potential": {"lattice_angstrom": [[-1.619, 8.415, 0.0], [-6.478, -5.61, 0.0], [0.651, 1.815, 37.886]], "species": ["Rh", "Rh", "Rh", "Rh", "Mg", "Mg", "Mg", "Mg", "Rh", "Rh", "Rh", "Rh", "Mg", "Mg", "Mg", "Mg", "Mg", "O", "O", "O", "O", "O", "O", "O", "Zn", "Zn", "Zn", "Zn", "Zn", "Zn", "Zn", "O", "O", "O", "O", "O", "O", "O", "Zn", "Zn", "Zn", "Zn", "Zn", "Zn", "Zn", "O", "O", "O", "O", "O", "O", "O", "Zn", "Zn", "Zn", "Zn", "Zn", "Zn", "Zn", "O", "O", "O", "O", "O", "O", "O", "Zn", "Zn", "Zn", "Zn", "Zn", "Zn", "Zn", "O", "O", "O", "O", "O", "O", "O", "Zn", "Zn", "Zn", "Zn", "Zn", "Zn", "Zn", "O", "O", "O", "O", "O", "O", "O", "Zn", "Zn", "Zn", "Zn", "Zn", "Zn", "Zn", "O", "O", "O", "O", "O", "O", "O", "Zn", "Zn", "Zn", "Zn", "Zn", "Zn", "Zn", "Zn", "Zn", "Zn", "O", "O", "Zn", "Zn", "O", "O", "O", "O", "O", "Zn", "Zn", "Mg", "Zn", "Zn", "O", "O", "Zn", "O", "O", "Mg", "Mg", "O", "O", "O", "Mg", "Mg", "Zn", "Zn", "Rh", "Rh", "Rh", "Rh", "Mg", "Mg", "Mg", "Mg", "Rh", "Rh", "Rh", "Rh", "Mg", "Mg", "Mg", "Mg", "Rh", "Rh", "Rh", "Rh", "Mg", "Mg", "Mg", "Mg", "Rh", "Rh", "Rh", "Rh", "Mg", "Mg", "Mg", "Mg", "Rh", "Rh", "Rh", "Rh", "Mg", "Mg", "Mg", "Mg"], "cartesian_positions_angstrom": [[-3.253, -0.01, -15.453], [-6.525, -2.791, -15.379], [-4.025, 4.212, -15.376], [-7.298, 1.349, -15.366], [-6.492, 3.734, -14.785], [-2.472, 2.257, -14.573], [-3.3, 6.597, -14.575], [-5.601, -0.473, -14.575], [-1.632, 4.668, -14.062], [-4.972, 1.972, -13.699], [-0.675, 0.49, -13.683], [-4.104, -2.494, -13.684], [-3.25, -0.007, -12.777], [-6.796, -2.515, -12.458], [-7.405, 0.985, -12.445], [-3.636, 4.305, -12.436], [-6.476, 3.739, -11.988], [-4.859, 3.056, -10.873], [-3.242, -0.0, -10.811], [-7.877, 2.688, -10.874], [-3.257, 5.552, -10.82], [-6.516, 0.049, -10.82], [-1.558, 2.816, -10.82], [-5.065, -2.937, -10.868], [-1.563, -0.944, -10.274], [-4.899, -0.983, -10.271], [-3.256, 1.922, -10.268], [-1.616, 4.674, -10.086], [-6.26, 1.813, -9.976], [-6.632, -3.896, -9.974], [-4.914, 4.892, -9.973], [-1.596, -0.926, -8.277], [-4.862, -0.958, -8.274], [-3.254, 1.885, -8.273], [-1.617, 4.676, -8.138], [-6.434, 1.864, -8.078], [-6.505, -3.771, -8.077], [-4.87, 4.717, -8.076], [-3.238, -0.001, -7.62], [-6.444, -0.044, -7.499], [-3.215, 5.662, -7.499], [-1.674, 2.8, -7.497], [-1.627, 8.361, -7.477], [-4.901, -2.771, -7.475], [-4.806, 2.826, -7.475], [-4.866, -2.796, -5.528], [-6.47, -0.007, -5.546], [-3.239, 0.002, -5.638], [-4.849, 2.809, -5.528], [-0.002, -0.008, -5.53], [-1.632, 2.805, -5.545], [-3.234, 5.624, -5.546], [-6.486, -3.741, -4.893], [-1.62, 4.676, -4.892], [-4.839, -0.922, -4.893], [-6.473, 1.864, -4.893], [-1.641, -0.923, -4.893], [-3.238, 1.847, -4.893], [-4.855, 4.684, -4.894], [-6.478, -3.74, -2.929], [-1.619, 4.675, -2.929], [-4.858, -0.935, -2.929], [-6.478, 1.87, -2.929], [-1.619, -0.935, -2.929], [-3.239, 1.87, -2.929], [-4.858, 4.675, -2.929], [-4.858, -2.805, -2.296], [-6.478, 0.0, -2.296], [-3.239, 0.0, -2.296], [-4.858, 2.805, -2.296], [0.0, 0.0, -2.296], [-1.619, 2.805, -2.296], [-3.239, 5.61, -2.296], [-4.858, -2.805, -0.316], [-6.478, 0.0, -0.316], [-3.239, 0.0, -0.316], [-4.858, 2.805, -0.316], [0.0, 0.0, -0.316], [-1.619, 2.805, -0.316], [-3.239, 5.61, -0.316], [-6.478, -3.74, 0.316], [-1.619, 4.675, 0.316], [-4.858, -0.935, 0.316], [-6.478, 1.87, 0.316], [-1.619, -0.935, 0.316], [-3.239, 1.87, 0.316], [-4.858, 4.675, 0.316], [-6.478, -3.74, 2.296], [-1.619, 4.675, 2.296], [-4.858, -0.935, 2.296], [-6.478, 1.87, 2.296], [-1.619, -0.935, 2.296], [-3.239, 1.87, 2.296], [-4.858, 4.675, 2.296], [-4.858, -2.805, 2.929], [-6.478, 0.0, 2.929], [-3.239, 0.0, 2.929], [-4.858, 2.805, 2.929], [0.0, 0.0, 2.929], [-1.619, 2.805, 2.929], [-3.239, 5.61, 2.929], [-4.878, -2.826, 4.915], [-6.479, -0.012, 4.935], [-3.22, 0.016, 4.91], [-4.856, 2.796, 4.896], [0.01, 0.003, 4.922], [-1.58, 2.787, 4.927], [-3.241, 5.601, 4.926], [-6.447, -3.753, 5.563], [-1.606, 4.669, 5.538], [-4.854, -0.965, 5.528], [-6.474, 1.864, 5.519], [-1.61, -0.916, 5.496], [-3.239, 1.874, 5.496], [-4.887, 4.671, 5.522], [-4.841, -2.84, 8.289], [-3.287, 5.653, 7.975], [-3.274, -0.006, 8.044], [-3.259, 1.864, 7.462], [-6.53, 1.878, 7.517], [-6.418, 0.012, 8.119], [-8.138, 2.795, 8.201], [-1.619, 4.693, 7.558], [-4.896, 4.65, 7.475], [-1.64, -0.889, 7.466], [-6.458, -3.737, 7.576], [-4.852, -1.03, 7.516], [-4.882, 2.78, 8.095], [-1.638, 2.757, 8.051], [-1.628, 4.728, 10.327], [-4.565, 4.43, 10.812], [-1.872, -1.023, 10.855], [-4.879, 2.644, 10.046], [-1.66, 2.801, 10.049], [-4.815, -0.781, 10.914], [-6.436, 0.036, 10.085], [-8.161, 2.795, 10.186], [-6.54, -3.718, 10.733], [-6.543, 1.874, 10.815], [-3.269, 5.65, 9.954], [-4.768, -2.861, 10.359], [-3.265, 0.041, 10.02], [-3.223, 1.856, 10.794], [-4.355, -2.792, 12.502], [-8.303, -1.512, 12.886], [-7.339, -5.606, 12.802], [-6.724, -3.335, 13.557], [-4.251, 3.681, 13.189], [-3.348, -0.487, 13.218], [-7.475, 0.841, 13.408], [-6.626, 3.199, 14.232], [-2.693, 1.802, 14.249], [-3.444, 6.001, 14.212], [-5.814, -0.968, 14.24], [-5.067, 1.33, 15.072], [-4.239, -2.859, 15.132], [-8.274, -1.475, 15.313], [-7.456, -5.668, 15.247], [-3.424, -0.526, 16.037], [-6.634, -3.34, 16.183], [-4.26, 3.665, 16.039], [-7.458, 0.88, 16.076], [-2.607, 1.806, 16.962], [-5.848, -0.99, 16.983], [-3.412, 6.008, 16.963], [-6.652, 3.2, 16.992], [-4.218, -2.866, 17.851], [-7.478, -5.671, 17.92], [-5.019, 1.339, 17.848], [-8.277, -1.478, 17.951], [-3.425, -0.538, 18.784], [-6.636, -3.341, 18.832], [-4.236, 3.674, 18.779], [-7.451, 0.876, 18.738], [-6.647, 3.194, 19.722], [-3.405, 6.01, 19.708], [-5.846, -0.988, 19.714], [-2.611, 1.804, 19.684], [-4.223, -2.868, 20.527], [-7.477, -5.658, 20.607], [-5.008, 1.338, 20.6], [-8.273, -1.493, 20.618], [-7.462, 0.872, 21.327], [-4.231, 3.689, 21.498], [-6.631, -3.343, 21.524], [-3.419, -0.548, 21.507]]}, "structure_relaxed_in_r2scan": {"lattice_angstrom": [[-1.619, 8.415, 0.0], [-6.478, -5.61, 0.0], [0.635, 1.82, 37.906]], "species": ["Rh", "Rh", "Rh", "Rh", "Mg", "Mg", "Mg", "Mg", "Rh", "Rh", "Rh", "Rh", "Mg", "Mg", "Mg", "Mg", "Mg", "O", "O", "O", "O", "O", "O", "O", "Zn", "Zn", "Zn", "Zn", "Zn", "Zn", "Zn", "O", "O", "O", "O", "O", "O", "O", "Zn", "Zn", "Zn", "Zn", "Zn", "Zn", "Zn", "O", "O", "O", "O", "O", "O", "O", "Zn", "Zn", "Zn", "Zn", "Zn", "Zn", "Zn", "O", "O", "O", "O", "O", "O", "O", "Zn", "Zn", "Zn", "Zn", "Zn", "Zn", "Zn", "O", "O", "O", "O", "O", "O", "O", "Zn", "Zn", "Zn", "Zn", "Zn", "Zn", "Zn", "O", "O", "O", "O", "O", "O", "O", "Zn", "Zn", "Zn", "Zn", "Zn", "Zn", "Zn", "O", "O", "O", "O", "O", "O", "O", "Zn", "Zn", "Zn", "Zn", "Zn", "Zn", "Zn", "Zn", "Zn", "Zn", "O", "O", "Zn", "Zn", "O", "O", "O", "O", "O", "Zn", "Zn", "Mg", "Zn", "Zn", "O", "O", "Zn", "O", "O", "Mg", "Mg", "O", "O", "O", "Mg", "Mg", "Zn", "Zn", "Rh", "Rh", "Rh", "Rh", "Mg", "Mg", "Mg", "Mg", "Rh", "Rh", "Rh", "Rh", "Mg", "Mg", "Mg", "Mg", "Rh", "Rh", "Rh", "Rh", "Mg", "Mg", "Mg", "Mg", "Rh", "Rh", "Rh", "Rh", "Mg", "Mg", "Mg", "Mg", "Rh", "Rh", "Rh", "Rh", "Mg", "Mg", "Mg", "Mg"], "cartesian_positions_angstrom": [[-3.255, -0.012, -15.464], [-6.53, -2.781, -15.406], [-4.02, 4.22, -15.407], [-7.296, 1.351, -15.402], [-6.492, 3.741, -14.799], [-2.478, 2.254, -14.574], [-3.294, 6.598, -14.576], [-5.604, -0.476, -14.585], [-1.63, 4.664, -14.048], [-4.996, 1.977, -13.71], [-0.659, 0.494, -13.684], [-4.101, -2.494, -13.696], [-3.252, -0.004, -12.782], [-6.827, -2.542, -12.459], [-7.359, 0.961, -12.448], [-3.651, 4.373, -12.452], [-6.476, 3.734, -11.968], [-4.875, 3.043, -10.842], [-3.244, -0.001, -10.813], [-7.885, 2.691, -10.853], [-3.267, 5.534, -10.79], [-6.527, 0.06, -10.794], [-1.543, 2.814, -10.795], [-5.058, -2.943, -10.847], [-1.565, -0.955, -10.293], [-4.907, -0.983, -10.292], [-3.255, 1.93, -10.292], [-1.62, 4.671, -10.083], [-6.274, 1.818, -9.96], [-6.624, -3.896, -9.963], [-4.919, 4.875, -9.958], [-1.596, -0.928, -8.274], [-4.865, -0.962, -8.274], [-3.258, 1.886, -8.274], [-1.619, 4.673, -8.123], [-6.434, 1.862, -8.054], [-6.507, -3.777, -8.057], [-4.874, 4.716, -8.052], [-3.24, -0.001, -7.64], [-6.443, -0.047, -7.504], [-3.216, 5.662, -7.505], [-1.677, 2.796, -7.505], [-1.631, 8.357, -7.476], [-4.903, -2.77, -7.476], [-4.805, 2.823, -7.476], [-4.867, -2.795, -5.518], [-6.469, -0.01, -5.538], [-3.24, 0.0, -5.634], [-4.847, 2.807, -5.518], [-0.006, -0.011, -5.518], [-1.634, 2.802, -5.538], [-3.235, 5.624, -5.538], [-6.488, -3.741, -4.903], [-1.62, 4.675, -4.902], [-4.838, -0.921, -4.901], [-6.473, 1.863, -4.903], [-1.643, -0.923, -4.901], [-3.238, 1.844, -4.902], [-4.855, 4.684, -4.903], [-6.478, -3.74, -2.929], [-1.619, 4.675, -2.929], [-4.858, -0.935, -2.929], [-6.478, 1.87, -2.929], [-1.619, -0.935, -2.929], [-3.239, 1.87, -2.929], [-4.858, 4.675, -2.929], [-4.858, -2.805, -2.296], [-6.478, 0.0, -2.296], [-3.239, 0.0, -2.296], [-4.858, 2.805, -2.296], [0.0, 0.0, -2.296], [-1.619, 2.805, -2.296], [-3.239, 5.61, -2.296], [-4.858, -2.805, -0.316], [-6.478, 0.0, -0.316], [-3.239, 0.0, -0.316], [-4.858, 2.805, -0.316], [0.0, 0.0, -0.316], [-1.619, 2.805, -0.316], [-3.239, 5.61, -0.316], [-6.478, -3.74, 0.316], [-1.619, 4.675, 0.316], [-4.858, -0.935, 0.316], [-6.478, 1.87, 0.316], [-1.619, -0.935, 0.316], [-3.239, 1.87, 0.316], [-4.858, 4.675, 0.316], [-6.478, -3.74, 2.296], [-1.619, 4.675, 2.296], [-4.858, -0.935, 2.296], [-6.478, 1.87, 2.296], [-1.619, -0.935, 2.296], [-3.239, 1.87, 2.296], [-4.858, 4.675, 2.296], [-4.858, -2.805, 2.929], [-6.478, 0.0, 2.929], [-3.239, 0.0, 2.929], [-4.858, 2.805, 2.929], [0.0, 0.0, 2.929], [-1.619, 2.805, 2.929], [-3.239, 5.61, 2.929], [-4.856, -2.818, 4.897], [-6.468, -0.01, 4.914], [-3.247, -0.008, 4.895], [-4.858, 2.807, 4.895], [0.014, 0.015, 4.9], [-1.587, 2.801, 4.919], [-3.232, 5.591, 4.919], [-6.446, -3.742, 5.59], [-1.603, 4.669, 5.558], [-4.852, -0.965, 5.539], [-6.474, 1.868, 5.519], [-1.608, -0.928, 5.482], [-3.234, 1.871, 5.485], [-4.872, 4.668, 5.543], [-4.803, -2.811, 8.34], [-3.268, 5.645, 8.012], [-3.231, 0.002, 8.078], [-3.244, 1.871, 7.446], [-6.474, 1.866, 7.487], [-6.38, 0.013, 8.106], [-8.095, 2.775, 8.167], [-1.584, 4.679, 7.566], [-4.884, 4.657, 7.523], [-1.604, -0.907, 7.443], [-6.41, -3.737, 7.581], [-4.826, -1.012, 7.515], [-4.852, 2.781, 8.135], [-1.621, 2.752, 8.075], [-1.565, 4.717, 10.338], [-4.534, 4.446, 10.82], [-1.769, -1.016, 10.797], [-4.836, 2.668, 10.096], [-1.63, 2.794, 10.052], [-4.784, -0.712, 10.972], [-6.382, 0.034, 10.09], [-8.114, 2.766, 10.124], [-6.534, -3.769, 10.71], [-6.497, 1.872, 10.825], [-3.234, 5.628, 9.975], [-4.768, -2.852, 10.398], [-3.22, 0.056, 10.009], [-3.186, 1.842, 10.832], [-4.402, -2.819, 12.5], [-8.394, -1.501, 12.891], [-7.43, -5.647, 12.844], [-6.777, -3.329, 13.482], [-4.308, 3.634, 13.289], [-3.413, -0.464, 13.202], [-7.491, 0.845, 13.349], [-6.706, 3.205, 14.253], [-2.68, 1.794, 14.294], [-3.474, 6.021, 14.194], [-5.848, -0.971, 14.215], [-5.089, 1.346, 15.022], [-4.272, -2.87, 15.12], [-8.294, -1.466, 15.317], [-7.493, -5.677, 15.284], [-3.469, -0.522, 16.047], [-6.66, -3.335, 16.16], [-4.277, 3.674, 16.074], [-7.462, 0.886, 16.067], [-2.622, 1.812, 16.972], [-5.876, -0.994, 16.983], [-3.428, 6.024, 16.949], [-6.675, 3.213, 16.998], [-4.233, -2.858, 17.85], [-7.496, -5.668, 17.934], [-5.039, 1.341, 17.836], [-8.301, -1.471, 17.954], [-3.448, -0.53, 18.796], [-6.654, -3.341, 18.841], [-4.257, 3.673, 18.801], [-7.467, 0.88, 18.744], [-6.668, 3.195, 19.726], [-3.422, 6.014, 19.708], [-5.867, -0.991, 19.718], [-2.623, 1.807, 19.697], [-4.241, -2.87, 20.523], [-7.492, -5.657, 20.612], [-5.026, 1.335, 20.59], [-8.294, -1.488, 20.623], [-7.477, 0.874, 21.34], [-4.246, 3.689, 21.506], [-6.651, -3.335, 21.529], [-3.435, -0.546, 21.508]]}}], "notes_on_the_results": {"notes": ["at electron barriers under 0.37 eV the Fermi level is inside r²SCAN's own conduction band, whose electrons may hold the barrier up", "in its cell the two crystals have mixed, so the interface isn't abrupt: the barrier there is that of the mixed layer found, and not of the contact's own crystal and face, and the interface energy includes the heat of that reaction, as far as this thin cell and short search let it go", "the search could add or remove atoms at the chemical potentials given, as if from a reservoir, and the interface energy includes what that gained; had the two crystals been their only source, with pure elements left over, the same cells would give 0.59 J/m², or less if those elements reacted in turn"]}, "run_times": ["structure search with the learned potential PET-MAD (186 atoms): 796 s on 16 vCPUs (AMD EPYC).", "r²SCAN relaxation in our DFT code (186 atoms): 297 s on 16 vCPUs (Intel Xeon).", "r²SCAN single point in our DFT code (186 atoms): 2,028 s on 16 vCPUs (AMD EPYC)."]}